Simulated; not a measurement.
{"formula": "HgGeS", "space_group": "P3m1", "property": "infrared spectrum", "method": {"name": "r²SCAN+rVV10, from the harmonic vibrations at Γ and the Born charges, with the response to a field in r²SCAN", "program": "dft", "known_error": "In our tests of r²SCAN on 200 measured infrared and Raman lines of 41 crystals, half of the frequencies were within 1.6% and nine in ten within 7%, soft ones worst, but no intensity was compared with a measurement."}, "notes": ["By symmetry, the optical modes are 2A1 + 2E, seen in both Raman and infrared spectra.", "Only a few kinds of bond are examined in naming a mode's motion, so it may also stretch others.", "The lines are at their harmonic, transverse frequencies. Stability away from Γ wasn't calculated. Intensities are areas, averaged over directions and for a mole of the formula as it's written. A relative one has the largest as 100. Brackets give the direction of the field that is absorbed. Only the main shares of the kinetic energy are given.", "The values leave out spin–orbit coupling.", "The remaining notes are on the crystal's structure and ground state.", "Without spin–orbit coupling, a narrow gap in r²SCAN+rVV10 of a compound of Sb, Te, Hg or Tl can be too wide as well as too narrow."], "structure": {"cell": {"a": 3.438, "c": 7.331}, "sites": [["Hg", "1a", 0, 0, 0], ["Ge", "1b", "1/3", "2/3", 0.3986], ["S", "1c", "2/3", "1/3", 0.5833]], "relaxed_in": "r²SCAN+rVV10", "starting_structure": "a calculated one from the Alexandria database"}, "values": {"infrared_active_lines": 4, "strongest_line_cm-1": 247, "its_intensity_km_per_mol": 534, "total_intensity_km_per_mol": 612, "highest_polar_longitudinal_frequency_cm-1": 386, "lines": [{"frequency_cm-1": 22, "symmetry": "E (⊥ c)", "relative_intensity": 0, "raman_active": true, "kinetic_energy": "Ge 46%, Hg 34%, S 19%"}, {"frequency_cm-1": 51, "symmetry": "A1 (∥ c)", "relative_intensity": 0, "raman_active": true, "kinetic_energy": "Ge 45%, Hg 34%, S 21%"}, {"frequency_cm-1": 247, "symmetry": "E (⊥ c)", "relative_intensity": 100, "raman_active": true, "kinetic_energy": "S 70%, Ge 30%", "motion": "stretches Ge–S"}, {"frequency_cm-1": 378, "symmetry": "A1 (∥ c)", "relative_intensity": 14, "raman_active": true, "kinetic_energy": "S 69%, Ge 31%", "motion": "stretches Ge–S"}]}, "ground_state": {"method": "r²SCAN+rVV10", "program": "dft", "energy_above_hull_meV_per_atom": 83, "magnetic_order": "none"}, "notes_on_the_results": {"notes": ["The Born charges, as means over directions and each element's atoms, are 0.12 for Hg, 2.01 for Ge and −2.12 for S. A line's dipole needn't follow from the mean Born charges, since their principal values run from 1.28 to 2.37 for Ge and from −2.51 to −1.35 for S."]}, "run_times": {"this_property": ["r²SCAN+rVV10 finite-difference Γ-point phonons with their ground state (3 atoms, 243 k-points): 31 s on 4 vCPUs (AMD EPYC).", "r²SCAN DFPT permittivity and Born charges with their ground state (3 atoms, 243 k-points, 1,944-point k-mesh for the density and further k-points of its own for the field's response): 84 s on 4 vCPUs (AMD EPYC).", "Together these used 7.7 vCPU-minutes."]}}